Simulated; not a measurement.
{"formula": "C4H18Cl2CuN10O2", "space_group": "P-1", "property": "electric field gradients and quadrupole couplings", "method": {"name": "r²SCAN+rVV10", "program": "dft", "known_error": "In our tests on 74 crystals, none a known magnet or with a U, 83 quadrupole couplings lay typically 10% from the measured ones, but small ones can be far off, and in four salts with nearly degenerate d orbitals Fe's Mössbauer splittings were mostly 1.6 to 3 times too large."}, "notes": ["The gradients are for atoms at rest. Vzz is the tensor's principal value of largest size. A coupling is the size of eQVzz/h, for the isotope's tabulated quadrupole moment Q (Stone, IAEA, INDC(NDS)-0833, 2021). A site's number counts its element's sites in the structure's order.", "The gradients are those of the magnetic state, whose order, uneven filling of the orbitals or slight distortion can give a site a gradient or an asymmetry that the structure's symmetry forbids. Where it makes a site's atoms differ, the largest is given. An NQR line leaves out the hyperfine field of that order, which would split it.", "Our tests had no ²H, and no ¹⁴N in a molecule. Where water or a CH₃, NH₃ or NH₄ group turns, a measured coupling is an average, and can be far smaller.", "The remaining notes are on the crystal's structure and ground state.", "Without a U, the gap in r²SCAN+rVV10 of a compound with moments on an open d shell can be several times too narrow.", "r²SCAN+rVV10 can choose the wrong magnetic order, or give one to a crystal that really has none."], "caution": "Some of these results are doubtful; see the notes after them.", "structure": {"cell": {"a": 6.454, "b": 9.39, "c": 12.528, "alpha": 101.97, "beta": 106.5, "gamma": 105.25}, "sites": [["Cu", "2i", 0.2033, 0.431, 0.4394], ["C", "2i", 0.0437, 0.4702, 0.2073], ["C", "2i", 0.0109, 0.2034, 0.2053], ["C", "2i", 0.3938, 0.6562, 0.6741], ["C", "2i", 0.3099, 0.3835, 0.6703], ["O", "2i", 0.2072, -0.0199, 0.6086], ["O", "2i", 0.3165, 0.8652, 0.0754], ["N", "2i", 0.0323, 0.6864, 0.8455], ["N", "2i", 0.051, 0.9371, 0.871], ["N", "2i", 0.0032, 0.4473, 0.8673], ["N", "2i", 0.1561, 0.5333, 0.3191], ["N", "2i", 0.1052, 0.2353, 0.3182], ["N", "2i", 0.3218, 0.6286, 0.5611], ["N", "2i", 0.217, 0.3247, 0.557], ["N", "2i", 0.397, 0.5409, 0.7245], ["N", "2i", 0.3329, 0.2984, 0.7436], ["N", "2i", 0.4664, 0.7998, 0.751], ["H", "2i", -0.0246, 0.3339, 0.8303], ["H", "2i", 0.0399, 1.0278, 0.8412], ["H", "2i", 0.1104, 0.7262, 0.9348], ["H", "2i", 0.1989, 0.6507, 0.3418], ["H", "2i", 0.1477, 0.9594, 0.9558], ["H", "2i", 0.1379, 0.1428, 0.3406], ["H", "2i", 0.1369, 0.499, 0.9443], ["H", "2i", 0.1441, 0.2072, 0.5312], ["H", "2i", 0.3249, 0.7265, 0.5381], ["H", "2i", 0.2016, -0.0919, 0.6539], ["H", "2i", 0.3087, 0.8628, 0.1517], ["H", "2i", 0.4431, 0.8302, 0.0678], ["H", "2i", 0.265, 0.181, 0.7077], ["H", "2i", 0.3632, 0.009, 0.6076], ["H", "2i", 0.5471, 0.8894, 0.7266], ["H", "2i", 0.4747, 0.5774, 0.814], ["H", "2i", 0.3708, 0.3436, 0.8305], ["H", "2i", 0.4626, 0.1895, 0.1628], ["Cl", "2i", 0.2523, 0.9125, 0.3225], ["Cl", "2i", 0.3617, 0.2957, 1.0059]], "relaxed_in": "r²SCAN+rVV10", "starting_structure": "a measured one from the Crystallography Open Database"}, "values": {"sites": {"Cu": {"Vzz_1e21_V_per_m2": -3.1, "asymmetry": 0.76, "Vzz_axis": "at 84° to its shortest bond (to N)", "isotope": "63Cu", "quadrupole_coupling_size_MHz": 16.5, "highest_NQR_line_MHz": 9.02}, "C1": {"Vzz_1e21_V_per_m2": 2.33, "asymmetry": 0.85}, "C2": {"Vzz_1e21_V_per_m2": 2.33, "asymmetry": 0.83}, "C3": {"Vzz_1e21_V_per_m2": 2.41, "asymmetry": 0.76}, "C4": {"Vzz_1e21_V_per_m2": 2.23, "asymmetry": 0.95}, "O1": {"Vzz_1e21_V_per_m2": -14.3, "asymmetry": 0.86, "isotope": "17O", "quadrupole_coupling_size_MHz": 8.88, "highest_NQR_line_MHz": 2.4}, "O2": {"Vzz_1e21_V_per_m2": -13.8, "asymmetry": 0.82, "isotope": "17O", "quadrupole_coupling_size_MHz": 8.56, "highest_NQR_line_MHz": 2.33}, "N1": {"Vzz_1e21_V_per_m2": -8.17, "asymmetry": 0.44, "isotope": "14N", "quadrupole_coupling_size_MHz": 4.04, "highest_NQR_line_MHz": 3.47}, "N2": {"Vzz_1e21_V_per_m2": -8.35, "asymmetry": 0.3, "isotope": "14N", "quadrupole_coupling_size_MHz": 4.13, "highest_NQR_line_MHz": 3.41}, "N3": {"Vzz_1e21_V_per_m2": -8.48, "asymmetry": 0.3, "isotope": "14N", "quadrupole_coupling_size_MHz": 4.19, "highest_NQR_line_MHz": 3.45}, "N4": {"Vzz_1e21_V_per_m2": 4.72, "asymmetry": 0.3, "isotope": "14N", "quadrupole_coupling_size_MHz": 2.33, "highest_NQR_line_MHz": 1.92}, "N5": {"Vzz_1e21_V_per_m2": 4.87, "asymmetry": 0.36, "isotope": "14N", "quadrupole_coupling_size_MHz": 2.41, "highest_NQR_line_MHz": 2.02}, "N6": {"Vzz_1e21_V_per_m2": 4.95, "asymmetry": 0.28, "isotope": "14N", "quadrupole_coupling_size_MHz": 2.44, "highest_NQR_line_MHz": 2.01}, "N7": {"Vzz_1e21_V_per_m2": 4.84, "asymmetry": 0.35, "isotope": "14N", "quadrupole_coupling_size_MHz": 2.39, "highest_NQR_line_MHz": 2.0}, "N8": {"Vzz_1e21_V_per_m2": -8.09, "asymmetry": 0.42, "isotope": "14N", "quadrupole_coupling_size_MHz": 4.0, "highest_NQR_line_MHz": 3.42}, "N9": {"Vzz_1e21_V_per_m2": -8.02, "asymmetry": 0.38, "isotope": "14N", "quadrupole_coupling_size_MHz": 3.96, "highest_NQR_line_MHz": 3.34}, "N10": {"Vzz_1e21_V_per_m2": -8.03, "asymmetry": 0.37, "isotope": "14N", "quadrupole_coupling_size_MHz": 3.97, "highest_NQR_line_MHz": 3.34}, "H1": {"Vzz_1e21_V_per_m2": 3.44, "asymmetry": 0.17, "isotope": "2H", "quadrupole_coupling_size_MHz": 0.237, "highest_NQR_line_MHz": 0.188}, "H2": {"Vzz_1e21_V_per_m2": 3.6, "asymmetry": 0.16, "isotope": "2H", "quadrupole_coupling_size_MHz": 0.249, "highest_NQR_line_MHz": 0.197}, "H3": {"Vzz_1e21_V_per_m2": 2.83, "asymmetry": 0.27, "isotope": "2H", "quadrupole_coupling_size_MHz": 0.195, "highest_NQR_line_MHz": 0.159}, "H4": {"Vzz_1e21_V_per_m2": 3.37, "asymmetry": 0.14, "isotope": "2H", "quadrupole_coupling_size_MHz": 0.233, "highest_NQR_line_MHz": 0.183}, "H5": {"Vzz_1e21_V_per_m2": 3.45, "asymmetry": 0.18, "isotope": "2H", "quadrupole_coupling_size_MHz": 0.238, "highest_NQR_line_MHz": 0.19}, "H6": {"Vzz_1e21_V_per_m2": 3.32, "asymmetry": 0.11, "isotope": "2H", "quadrupole_coupling_size_MHz": 0.23, "highest_NQR_line_MHz": 0.179}, "H7": {"Vzz_1e21_V_per_m2": 3.59, "asymmetry": 0.18, "isotope": "2H", "quadrupole_coupling_size_MHz": 0.248, "highest_NQR_line_MHz": 0.197}, "H8": {"Vzz_1e21_V_per_m2": 3.44, "asymmetry": 0.13, "isotope": "2H", "quadrupole_coupling_size_MHz": 0.238, "highest_NQR_line_MHz": 0.186}, "H9": {"Vzz_1e21_V_per_m2": 3.6, "asymmetry": 0.13, "isotope": "2H", "quadrupole_coupling_size_MHz": 0.249, "highest_NQR_line_MHz": 0.195}, "H10": {"Vzz_1e21_V_per_m2": 4.11, "asymmetry": 0.12, "isotope": "2H", "quadrupole_coupling_size_MHz": 0.284, "highest_NQR_line_MHz": 0.221}, "H11": {"Vzz_1e21_V_per_m2": 3.73, "asymmetry": 0.1, "isotope": "2H", "quadrupole_coupling_size_MHz": 0.258, "highest_NQR_line_MHz": 0.2}, "H12": {"Vzz_1e21_V_per_m2": 3.65, "asymmetry": 0.12, "isotope": "2H", "quadrupole_coupling_size_MHz": 0.252, "highest_NQR_line_MHz": 0.197}, "H13": {"Vzz_1e21_V_per_m2": 3.1, "asymmetry": 0.22, "isotope": "2H", "quadrupole_coupling_size_MHz": 0.215, "highest_NQR_line_MHz": 0.172}, "H14": {"Vzz_1e21_V_per_m2": 3.74, "asymmetry": 0.13, "isotope": "2H", "quadrupole_coupling_size_MHz": 0.258, "highest_NQR_line_MHz": 0.202}, "H15": {"Vzz_1e21_V_per_m2": 3.22, "asymmetry": 0.17, "isotope": "2H", "quadrupole_coupling_size_MHz": 0.223, "highest_NQR_line_MHz": 0.177}, "H16": {"Vzz_1e21_V_per_m2": 2.8, "asymmetry": 0.27, "isotope": "2H", "quadrupole_coupling_size_MHz": 0.193, "highest_NQR_line_MHz": 0.158}, "H17": {"Vzz_1e21_V_per_m2": 3.4, "asymmetry": 0.19, "isotope": "2H", "quadrupole_coupling_size_MHz": 0.235, "highest_NQR_line_MHz": 0.187}, "H18": {"Vzz_1e21_V_per_m2": 3.33, "asymmetry": 0.18, "isotope": "2H", "quadrupole_coupling_size_MHz": 0.23, "highest_NQR_line_MHz": 0.183}, "Cl1": {"Vzz_1e21_V_per_m2": -1.21, "asymmetry": 0.59, "isotope": "35Cl", "quadrupole_coupling_size_MHz": 2.39, "highest_NQR_line_MHz": 1.27}, "Cl2": {"Vzz_1e21_V_per_m2": 2.25, "asymmetry": 0.8, "isotope": "35Cl", "quadrupole_coupling_size_MHz": 4.44, "highest_NQR_line_MHz": 2.44}}}, "ground_state": {"method": "r²SCAN+rVV10", "program": "dft", "energy_above_hull_meV_per_atom": 53, "magnetic_order": "antiferromagnetic", "kind_of_order_is_decided_in_this_method": false}, "notes_on_the_results": {"notes": ["By Löwdin's projections, Cu's d orbitals hold 9.31 electrons, and dxy + dx²−y² − (dxz + dyz)/2 − dz² is −0.54, with z along the axis of Vzz. These counts move charge from anions to cations, so they compare only between sites with like neighbours, and to about 0.03 electron. A positive imbalance makes Vzz more positive, but uneven p orbitals, which aren't counted, often outweigh it.", "Where the asymmetry is near 1, Vzz's sign and axis say little.", "The remaining notes are on the crystal's structure and ground state.", "The crystal's relaxation moved far from the starting structure.", "Its volume ends 7% smaller than in the measured structure from which it began. The calculation leaves out thermal and zero-point expansion.", "The magnetic order is undecided, since the lowest states are too close to rank with confidence."]}, "run_times": {"this_property": ["r²SCAN+rVV10 single point with electric field gradients (74 atoms, 72 k-points, spin-polarised): 4.9 min on 16 vCPUs (Intel Xeon).", "r²SCAN+rVV10 single point (74 atoms, 72 k-points, spin-polarised): 8.7 min on 16 vCPUs (Intel Xeon).", "Together these used 3.6 vCPU-hours."]}}